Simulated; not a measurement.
{"material": "amorphous SiO₂/largely crystalline HfO₂ with an oxide layer of 50% Ca and 50% Pr", "family": "dipole layers between amorphous silica and largely crystalline hafnia", "design": {"dopant": "Pr", "codopant": "Ca", "share": 50}, "added_cations_1e14_per_cm2": {"Ca": 3.63, "Pr": 3.63}, "method": "Learned potentials made this structure. NEP89 quenched the two films, and PET-MAD relaxed them, and then, with every mass set to 25 u, melted the middle of the stack at 5000 K, held it at 3200 K for 4.5 ps, cooled it to 1400 K in 9 ps and then to 100 K, and relaxed it. r²SCAN in our DFT code at 500 eV (PAW, Γ point, dipole correction) then relaxed it for up to 12 steps, towards 0.12 eV/Å. Atoms tagged 0 stayed where the potentials put them, and those tagged 2 moved as one body. The undoped stacks' and crystalline oxides' values were calculated beforehand in our DFT code, with the same PAW files. A threshold shift is the vacuum step of a blank, which is the same stack with a layer of HfO₂, less this stack's. The learned potential is poor for open 4f shells, so it melted La in place of Pr, and only the DFT relaxation tells the two apart. There Pr is trivalent, with its 4f electrons held in the core, so their levels are left out of the gap.", "check_against_measurements": "This method missed its check: for six elements, differences between mean shifts were 0.32 V off, where 0.25 was allowed and predicting no change gives 0.44. That supports a large change's direction, and not its size. The other quantities are unchecked. No measured shift was compared for Ca. No measured shift was compared for Pr.", "limits": "There is no silicon channel, gate metal or fixed charge, and the layer was put at the interface by hand. The potentials have no explicit long-range electrostatics. PET-MAD's energies favour large dipoles more than r²SCAN's do, so it probably exaggerates differences between layers. The slab's free faces can set its gap. The melt's height is fixed by an assumed volume for each oxide, which the added thickness mostly repeats.", "note": "This is one small glass. Its step scatters from glass to glass by 0.6 to 1.2 V, depending on the layer, so only the mean of many is a prediction. A state's shares are as our DFT code divides it among the atoms, and another division would give other shares.", "caution": "Some of these results are doubtful; see the notes after them.", "zero_of_the_shifts": "The blank only adds HfO₂ to HfO₂, which should shift nothing, yet its vacuum step lies 0.26 ± 0.05 V from that of the stack with no layer, for an unknown cause. So the zero of these shifts is unsure by about that much, and those from the blank were mostly more negative than the measured ones.", "threshold_shift_of_all_cells_V": {"mean": -0.807, "standard_error": 0.086, "cells": 125, "mean_from_the_stack_with_no_layer": -0.549}, "r2SCAN": {"vacuum_step_hafnia_less_silica_eV": -0.507, "slab_gap_eV": 4.44, "highest_filled_state_shares": {"O": 0.95, "Si": 0.0, "Hf": 0.04, "Pr": 0.0, "Ca": 0.0}, "lowest_empty_state_shares": {"O": 0.66, "Si": 0.13, "Hf": 0.03, "Pr": 0.05, "Ca": 0.13}, "threshold_shift_V": -1.138, "largest_force_left_eV_per_angstrom": 0.319, "dopants": {"Ca": {"effective_coordination_number": 4.39, "oxygen_bond_angstrom": 2.313, "share_of_its_oxygens_on_Si": 1.0, "share_of_its_oxygens_on_Hf": 0.13}, "Pr": {"effective_coordination_number": 5.49, "oxygen_bond_angstrom": 2.409, "share_of_its_oxygens_on_Si": 0.6, "share_of_its_oxygens_on_Hf": 0.45}}, "Si_O_Si_bridges": 39, "oxygens_on_one_Si": 18, "O_O_bonds": 0}, "structure_from_the_learned_potentials": {"cell_angstrom": [10.5, 10.5, 29.0], "elements": "O Si Si O O Si Si O O Si O O Si O O O O O Si O O O O O O O O O Si O O Si O O O Si Si O O O Si O O O Si O O Si O O Si Si Si O Si O O O O Si O O Si Si Si O Si Si O O O O O O Hf O Hf Hf O O O O Hf Hf O Hf O O O O O O Hf Hf O O Hf Hf O O Hf O O Hf Hf O O O O Hf Hf O O Hf O O Hf O O O O O Hf O O Hf O Hf O Hf O O O O Hf O O O Hf O O O O Hf Pr Pr O Ca Ca O O Ca O Ca Pr O O O O Pr O O", "tags": "011101000001011010001111010101010000000011110111101000111001010111011001112211222121221112221211221122122221111211211122121212111222221211221121111111111111111111", "positions_angstrom": [[0.079, 10.281, 7.619], [4.014, 3.518, 13.225], [9.553, 5.294, 16.314], [0.768, 3.495, 9.751], [1.404, 2.57, 7.415], [7.158, 2.892, 9.044], [5.028, 10.358, 6.983], [2.867, 2.865, 5.305], [10.083, 4.404, 7.639], [9.795, 4.608, 6.027], [2.537, 8.238, 8.387], [6.66, 1.486, 9.724], [1.362, 2.436, 5.794], [6.449, 8.568, 13.502], [4.231, 2.185, 9.461], [9.0, 10.304, 5.46], [5.414, 6.459, 12.469], [5.268, 10.115, 8.562], [1.043, 3.939, 8.215], [8.203, 4.44, 5.676], [8.756, 9.397, 9.651], [3.899, 5.02, 9.636], [9.827, 2.572, 11.841], [0.722, 9.017, 10.072], [4.459, 1.349, 6.68], [9.58, 7.57, 11.48], [0.972, 0.906, 5.403], [2.494, 7.396, 15.066], [0.024, 10.211, 5.982], [0.753, 1.015, 13.753], [4.045, 9.175, 6.45], [4.638, 3.638, 10.102], [6.815, 3.069, 7.459], [0.403, 8.743, 5.46], [2.076, 5.134, 7.82], [9.358, 0.05, 8.671], [3.682, 5.298, 8.042], [0.218, 3.483, 5.267], [10.279, 6.094, 5.578], [7.656, 1.917, 5.34], [1.982, 8.044, 13.72], [10.062, 5.176, 12.088], [8.935, 6.829, 16.348], [9.771, 10.077, 12.131], [0.621, 7.326, 6.2], [5.508, 6.945, 15.338], [4.635, 3.424, 11.683], [5.161, 0.813, 9.743], [4.609, 0.122, 11.055], [2.228, 7.192, 5.99], [9.791, 9.076, 10.9], [4.264, 2.882, 6.151], [7.805, 0.562, 6.205], [8.265, 0.832, 7.75], [9.941, 2.629, 10.28], [6.218, 4.009, 9.815], [8.618, 3.278, 9.556], [6.435, 10.212, 6.201], [4.238, 3.925, 7.408], [0.328, 6.431, 11.527], [4.31, 6.599, 7.289], [1.077, 6.493, 10.069], [3.308, 7.849, 6.999], [10.23, 10.278, 13.738], [1.129, 7.785, 9.069], [10.033, 1.126, 9.666], [7.058, 3.302, 5.888], [6.157, 6.989, 13.82], [1.356, 6.926, 12.678], [5.545, 3.432, 5.272], [0.199, 7.421, 7.785], [8.93, 10.161, 14.678], [10.144, 7.177, 19.837], [4.696, 7.248, 20.063], [4.31, 3.735, 22.207], [0.429, 3.738, 23.682], [5.869, 8.968, 19.576], [3.284, 0.147, 18.345], [5.726, 5.49, 21.725], [3.196, 5.485, 21.919], [2.87, 0.234, 23.73], [6.001, 1.252, 15.444], [6.974, 1.984, 23.308], [0.739, 5.312, 19.577], [8.448, 5.485, 21.92], [6.975, 8.984, 23.308], [9.862, 1.928, 18.161], [1.831, 0.282, 19.864], [10.485, 5.249, 15.038], [8.12, 7.234, 23.732], [5.679, 3.738, 23.68], [5.723, 1.988, 21.722], [3.364, 3.803, 18.366], [1.725, 8.983, 23.309], [3.687, 1.997, 13.788], [7.61, 5.544, 18.238], [1.725, 5.484, 23.31], [4.312, 7.235, 22.209], [9.867, 9.154, 18.122], [0.58, 8.882, 14.051], [1.725, 1.984, 23.308], [0.429, 0.238, 23.681], [2.283, 5.61, 18.352], [9.562, 3.735, 22.208], [9.561, 7.237, 22.208], [0.428, 7.24, 23.684], [0.474, 1.989, 21.724], [9.825, 0.246, 20.118], [4.558, 0.207, 20.065], [8.599, 7.442, 18.301], [6.045, 5.588, 19.637], [3.197, 8.984, 21.92], [3.237, 0.172, 16.314], [8.533, 3.584, 18.401], [8.12, 0.234, 23.73], [9.821, 3.778, 20.04], [8.579, 0.292, 18.519], [2.205, 2.062, 18.104], [2.87, 7.232, 23.732], [3.196, 1.987, 21.919], [4.681, 1.855, 18.014], [8.447, 8.986, 21.92], [4.182, 1.775, 15.794], [2.871, 3.734, 23.733], [2.199, 8.767, 18.408], [9.561, 0.236, 22.207], [4.943, 5.359, 17.979], [5.938, 1.944, 19.583], [7.429, 9.088, 17.824], [4.31, 0.236, 22.207], [5.678, 0.239, 23.68], [0.476, 5.49, 21.725], [8.447, 1.986, 21.918], [5.678, 7.238, 23.683], [0.696, 9.112, 19.61], [0.475, 8.988, 21.724], [7.374, 1.913, 18.011], [7.224, 7.401, 19.798], [6.976, 5.484, 23.309], [5.726, 8.988, 21.725], [3.834, 3.69, 16.337], [4.574, 3.711, 20.03], [8.121, 3.734, 23.732], [0.804, 2.006, 19.592], [6.791, 9.739, 15.497], [6.144, 4.738, 16.012], [3.025, 8.958, 12.895], [6.791, 4.674, 12.212], [9.48, 7.081, 14.031], [2.604, 4.23, 13.105], [1.872, 3.71, 19.952], [2.676, 0.556, 12.426], [10.173, 5.072, 17.831], [4.883, 8.514, 11.766], [0.523, 3.504, 13.551], [4.795, 9.192, 17.908], [8.486, 4.047, 16.298], [5.357, 4.022, 13.97], [7.065, 3.679, 19.811], [3.503, 7.302, 17.061], [7.105, 0.198, 19.875], [7.48, 6.012, 13.935]]}, "structure_after_r2SCAN": {"cell_angstrom": [10.5, 10.5, 29.0], "elements": "O Si Si O O Si Si O O Si O O Si O O O O O Si O O O O O O O O O Si O O Si O O O Si Si O O O Si O O O Si O O Si O O Si Si Si O Si O O O O Si O O Si Si Si O Si Si O O O O O O Hf O Hf Hf O O O O Hf Hf O Hf O O O O O O Hf Hf O O Hf Hf O O Hf O O Hf Hf O O O O Hf Hf O O Hf O O Hf O O O O O Hf O O Hf O Hf O Hf O O O O Hf O O O Hf O O O O Hf Pr Pr O Ca Ca O O Ca O Ca Pr O O O O Pr O O", "tags": "011101000001011010001111010101010000000011110111101000111001010111011001112211222121221112221211221122122221111211211122121212111222221211221121111111111111111111", "positions_angstrom": [[0.079, 10.281, 7.619], [4.193, 3.496, 13.216], [10.206, 5.076, 16.336], [0.763, 3.492, 9.752], [1.404, 2.57, 7.415], [7.168, 2.907, 9.036], [5.028, 10.358, 6.983], [2.867, 2.865, 5.305], [10.083, 4.404, 7.639], [9.795, 4.608, 6.027], [2.537, 8.238, 8.387], [6.719, 1.489, 9.712], [1.362, 2.436, 5.794], [6.786, 8.529, 14.091], [4.276, 2.134, 9.427], [9.0, 10.304, 5.46], [5.878, 6.662, 12.574], [5.268, 10.115, 8.562], [1.043, 3.939, 8.215], [8.203, 4.44, 5.676], [8.797, 9.407, 9.694], [3.897, 4.981, 9.628], [9.684, 2.674, 11.819], [0.754, 9.055, 10.056], [4.459, 1.349, 6.68], [9.712, 7.582, 11.515], [0.972, 0.906, 5.403], [2.73, 7.457, 15.136], [0.024, 10.211, 5.982], [0.938, 1.022, 13.622], [4.045, 9.175, 6.45], [4.651, 3.601, 10.078], [6.815, 3.069, 7.459], [0.403, 8.743, 5.46], [2.076, 5.134, 7.82], [9.358, 0.05, 8.671], [3.682, 5.298, 8.042], [0.218, 3.483, 5.267], [10.279, 6.094, 5.578], [7.656, 1.917, 5.34], [2.173, 8.155, 13.83], [10.324, 5.251, 12.18], [9.58, 6.596, 16.405], [9.811, 10.064, 12.199], [0.621, 7.326, 6.2], [5.797, 6.501, 15.419], [4.636, 3.313, 11.634], [5.234, 0.793, 9.745], [4.786, 0.115, 11.102], [2.228, 7.192, 5.99], [9.856, 9.095, 10.939], [4.264, 2.882, 6.151], [7.805, 0.562, 6.205], [8.265, 0.832, 7.75], [9.907, 2.656, 10.268], [6.222, 4.013, 9.798], [8.627, 3.327, 9.496], [6.435, 10.212, 6.201], [4.238, 3.925, 7.408], [0.527, 6.522, 11.582], [4.31, 6.599, 7.289], [1.177, 6.532, 10.081], [3.308, 7.849, 6.999], [10.365, 10.321, 13.779], [1.141, 7.805, 9.07], [10.015, 1.149, 9.665], [7.058, 3.302, 5.888], [6.545, 6.904, 14.046], [1.565, 7.105, 12.682], [5.545, 3.432, 5.272], [0.199, 7.421, 7.785], [9.144, 10.403, 14.804], [10.995, 6.921, 19.82], [5.557, 6.976, 20.042], [5.2, 3.465, 22.188], [1.318, 3.468, 23.662], [6.701, 8.702, 19.555], [4.142, -0.118, 18.315], [6.615, 5.22, 21.705], [4.085, 5.215, 21.9], [3.76, -0.036, 23.71], [6.36, 1.765, 15.44], [7.863, 1.714, 23.288], [1.514, 5.051, 19.545], [9.337, 5.215, 21.9], [7.864, 8.714, 23.288], [10.659, 1.659, 18.118], [2.697, 0.056, 19.822], [11.019, 5.116, 14.985], [9.009, 6.964, 23.712], [6.568, 3.468, 23.66], [6.612, 1.718, 21.703], [4.191, 3.601, 18.42], [2.614, 8.713, 23.29], [3.923, 1.976, 13.84], [8.562, 5.292, 18.406], [2.614, 5.214, 23.29], [5.201, 6.965, 22.189], [10.704, 8.899, 18.122], [0.717, 8.934, 14.153], [2.614, 1.714, 23.288], [1.318, -0.032, 23.661], [3.099, 5.442, 18.433], [10.451, 3.465, 22.188], [10.45, 6.967, 22.188], [1.318, 6.97, 23.664], [1.363, 1.719, 21.704], [10.702, -0.004, 20.09], [5.402, -0.071, 20.02], [9.399, 7.245, 18.323], [6.901, 5.314, 19.62], [4.086, 8.714, 21.9], [4.314, -0.134, 16.244], [9.328, 3.29, 18.36], [9.01, -0.036, 23.711], [10.66, 3.485, 19.998], [9.409, 0.021, 18.51], [2.995, 1.763, 17.908], [3.759, 6.962, 23.713], [4.086, 1.717, 21.899], [5.43, 1.719, 18.056], [9.336, 8.716, 21.9], [4.467, 1.771, 15.801], [3.76, 3.464, 23.714], [3.027, 8.58, 18.351], [10.45, -0.034, 22.187], [5.811, 4.998, 17.972], [6.757, 1.679, 19.565], [8.226, 8.897, 17.794], [5.199, -0.034, 22.187], [6.568, -0.031, 23.661], [1.365, 5.22, 21.706], [9.336, 1.716, 21.898], [6.567, 6.968, 23.664], [1.546, 8.868, 19.593], [1.364, 8.718, 21.704], [8.139, 1.571, 17.919], [8.065, 7.199, 19.81], [7.865, 5.214, 23.29], [6.615, 8.718, 21.705], [4.312, 3.675, 16.368], [5.437, 3.478, 20.065], [9.01, 3.464, 23.712], [1.632, 1.733, 19.515], [7.033, 10.06, 15.879], [6.694, 4.288, 15.843], [3.208, 9.122, 13.058], [7.005, 4.763, 12.135], [9.839, 6.938, 14.136], [2.766, 4.177, 13.154], [2.696, 3.421, 19.866], [2.86, 0.638, 12.367], [11.002, 4.757, 17.744], [5.255, 8.762, 12.287], [0.659, 3.438, 13.449], [5.634, 8.92, 17.858], [9.124, 3.836, 16.296], [5.58, 4.074, 13.792], [7.91, 3.351, 19.778], [4.093, 7.021, 16.949], [7.957, -0.054, 19.883], [7.841, 5.875, 14.031]]}, "notes_on_the_results": {"known_limit": "Where our DFT code holds a lanthanide's 4f shell in the core, it uses pslibrary's PAW files with an added f projector. That projector was set by agreement with VASP, so a repeat in VASP isn't wholly independent. "}, "run_times": ["melt and quench of 2 cells with the learned potential PET-MAD, 64 runs (162 atoms): 2,072 to 5,404 s each on 4 vCPUs (AMD EPYC, Intel Xeon).", "r²SCAN relaxation in our DFT code, 126 runs (162 atoms): 146 to 1,388 s each on 16 vCPUs (AMD EPYC, Intel Xeon).", "HSE06 single point in our DFT code, 4 runs (162 atoms): 453 to 1,267 s each on 16 vCPUs (AMD EPYC, Intel Xeon)."]}